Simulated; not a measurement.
{"series": "Ions by the loss of Cl from MCl(NH2)3, in the gas", "what_changes": "the central atom, M", "about": "These values are gathered from the members' own records, and the series may have further members that aren't given here. A pair of members is compared in the methods that have both. The methods disagree on it if two put it in opposite orders, each by more than any stated margin, and it's otherwise too close to tell if one is within that margin. Signs are counted likewise. A percentage is null where the mean size is within the margin. Agreement between methods doesn't show that they're right.", "quantities": [{"quantity": "the threshold at 0 K of dissociative attachment, with the electron on what is lost, in eV", "methods_and_checks": ["A threshold is the least energy that an electron has to bring for the parts at rest, with no barrier or resonance calculated, and a negative one means that the step gives out energy. Single points in PySCF, in a triple-zeta basis with diffuse functions (quadruple zeta for CCSD(T)), on ωB97X-D3(BJ) structures, with a shared spin–orbit shift and, unless the value is vertical, zero-point energy. A member may never have been made. Each ion has the lowest form that any start reached. Other isomers weren't searched for, and may lie lower. Thresholds of attachment aren't checked against measurements."], "members": [{"member": "e⁻ + TiCl(NH2)3 → Ti(NH2)3 + Cl⁻", "ωB97M-V": 0.79, "PBE0-D3(BJ)": 0.95, "r²SCAN-D4": 1.16, "B2GP-PLYP-D3(BJ)": 1.12, "CCSD(T)": 1.11}, {"member": "e⁻ + ZrCl(NH2)3 → Zr(NH2)3 + Cl⁻", "ωB97M-V": 1.67, "PBE0-D3(BJ)": 1.65, "r²SCAN-D4": 1.64, "B2GP-PLYP-D3(BJ)": 1.76, "CCSD(T)": 1.69}, {"member": "e⁻ + HfCl(NH2)3 → Hf(NH2)3 + Cl⁻", "ωB97M-V": 1.97, "PBE0-D3(BJ)": 1.91, "r²SCAN-D4": 1.9, "B2GP-PLYP-D3(BJ)": 2.03, "CCSD(T)": 1.95}, {"member": "e⁻ + SiCl(NH2)3 → Si(NH2)3 + Cl⁻", "ωB97M-V": 1.62, "PBE0-D3(BJ)": 1.47, "r²SCAN-D4": 1.41, "B2GP-PLYP-D3(BJ)": 1.54, "CCSD(T)": 1.6}, {"member": "e⁻ + GeCl(NH2)3 → Ge(NH2)3 + Cl⁻", "ωB97M-V": 0.69, "PBE0-D3(BJ)": 0.68, "r²SCAN-D4": 0.57, "B2GP-PLYP-D3(BJ)": 0.73, "CCSD(T)": 0.77}, {"member": "e⁻ + SnCl(NH2)3 → Sn(NH2)3 + Cl⁻", "ωB97M-V": 0.36, "PBE0-D3(BJ)": 0.33, "r²SCAN-D4": 0.21, "B2GP-PLYP-D3(BJ)": 0.36, "CCSD(T)": 0.43}], "agreement": {"margin": 0.05, "all methods": {"on_each_member's_sign": {"agree": 6, "disagree": 0}, "on_each_pair's_order": {"agree": 14, "disagree": 0, "too_close_to_tell": 1}}, "PBE0-D3(BJ) against ωB97M-V": {"on_each_member's_sign": {"agree": 6, "disagree": 0}, "on_each_pair's_order": {"agree": 14, "disagree": 0, "too_close_to_tell": 1}, "mean_difference": -0.0183, "mean_absolute_difference_as_percent_of_the_mean_size": 6.1, "mean_absolute_difference_in_changes_between_members_as_percent_of_their_mean_size": 14.5}, "r²SCAN-D4 against ωB97M-V": {"on_each_member's_sign": {"agree": 6, "disagree": 0}, "on_each_pair's_order": {"agree": 14, "disagree": 0, "too_close_to_tell": 1}, "mean_difference": -0.035, "mean_absolute_difference_as_percent_of_the_mean_size": 13.4, "mean_absolute_difference_in_changes_between_members_as_percent_of_their_mean_size": 28.0}, "B2GP-PLYP-D3(BJ) against ωB97M-V": {"on_each_member's_sign": {"agree": 6, "disagree": 0}, "on_each_pair's_order": {"agree": 14, "disagree": 0, "too_close_to_tell": 1}, "mean_difference": 0.0733, "mean_absolute_difference_as_percent_of_the_mean_size": 8.5, "mean_absolute_difference_in_changes_between_members_as_percent_of_their_mean_size": 19.8}, "CCSD(T) against ωB97M-V": {"on_each_member's_sign": {"agree": 6, "disagree": 0}, "on_each_pair's_order": {"agree": 14, "disagree": 0, "too_close_to_tell": 1}, "mean_difference": 0.075, "mean_absolute_difference_as_percent_of_the_mean_size": 7.5, "mean_absolute_difference_in_changes_between_members_as_percent_of_their_mean_size": 17.3}}}, {"quantity": "the threshold at 0 K of dissociative ionisation, in eV", "methods_and_checks": ["A threshold is the least energy that an electron has to bring for the parts at rest, with no barrier or resonance calculated, and a negative one means that the step gives out energy. Single points in PySCF, in a triple-zeta basis with diffuse functions (quadruple zeta for CCSD(T)), on ωB97X-D3(BJ) structures, with a shared spin–orbit shift and, unless the value is vertical, zero-point energy. A member may never have been made. Each ion has the lowest form that any start reached. Other isomers weren't searched for, and may lie lower. The check that follows covers only the members that are marked as within it. On 16 measured thresholds of dissociative ionisation (of halomethanes, three hydrides and three carbonyls), ωB97M-V is off by a mean of 0.25 eV (2.1%), which passes the limit of 3% that was set beforehand, as do its trends."], "members": [{"member": "e⁻ + TiCl(NH2)3 → Ti(NH2)3⁺ + Cl + 2 e⁻", "ωB97M-V": 10.87, "PBE0-D3(BJ)": 10.83, "r²SCAN-D4": 10.91, "B2GP-PLYP-D3(BJ)": 10.89, "CCSD(T)": 11.02}, {"member": "e⁻ + ZrCl(NH2)3 → Zr(NH2)3⁺ + Cl + 2 e⁻", "ωB97M-V": 10.98, "PBE0-D3(BJ)": 10.89, "r²SCAN-D4": 10.95, "B2GP-PLYP-D3(BJ)": 11.01, "CCSD(T)": 11.03}, {"member": "e⁻ + HfCl(NH2)3 → Hf(NH2)3⁺ + Cl + 2 e⁻", "ωB97M-V": 11.32, "PBE0-D3(BJ)": 11.22, "r²SCAN-D4": 11.3, "B2GP-PLYP-D3(BJ)": 11.32, "CCSD(T)": 11.33}, {"member": "e⁻ + SiCl(NH2)3 → Si(NH2)3⁺ + Cl + 2 e⁻", "ωB97M-V": 10.43, "PBE0-D3(BJ)": 10.42, "r²SCAN-D4": 10.45, "B2GP-PLYP-D3(BJ)": 10.35, "CCSD(T)": 10.47}, {"member": "e⁻ + GeCl(NH2)3 → Ge(NH2)3⁺ + Cl + 2 e⁻", "ωB97M-V": 10.3, "PBE0-D3(BJ)": 10.28, "r²SCAN-D4": 10.35, "B2GP-PLYP-D3(BJ)": 10.25, "CCSD(T)": 10.31}, {"member": "e⁻ + SnCl(NH2)3 → Sn(NH2)3⁺ + Cl + 2 e⁻", "note": "Sn(NH2)3⁺ keeps 2 imaginary modes, of up to 77i cm⁻¹, which pushing the atoms that way didn't remove.", "ωB97M-V": 10.5, "PBE0-D3(BJ)": 10.47, "r²SCAN-D4": 10.57, "B2GP-PLYP-D3(BJ)": 10.45, "CCSD(T)": 10.54}], "agreement": {"margin": 0.05, "all methods": {"on_each_member's_sign": {"agree": 6, "disagree": 0}, "on_each_pair's_order": {"agree": 13, "disagree": 0, "too_close_to_tell": 2}}, "PBE0-D3(BJ) against ωB97M-V": {"on_each_member's_sign": {"agree": 6, "disagree": 0}, "on_each_pair's_order": {"agree": 14, "disagree": 0, "too_close_to_tell": 1}, "mean_difference": -0.0483, "mean_absolute_difference_as_percent_of_the_mean_size": 0.5, "mean_absolute_difference_in_changes_between_members_as_percent_of_their_mean_size": 9.4}, "r²SCAN-D4 against ωB97M-V": {"on_each_member's_sign": {"agree": 6, "disagree": 0}, "on_each_pair's_order": {"agree": 14, "disagree": 0, "too_close_to_tell": 1}, "mean_difference": 0.0217, "mean_absolute_difference_as_percent_of_the_mean_size": 0.4, "mean_absolute_difference_in_changes_between_members_as_percent_of_their_mean_size": 10.3}, "B2GP-PLYP-D3(BJ) against ωB97M-V": {"on_each_member's_sign": {"agree": 6, "disagree": 0}, "on_each_pair's_order": {"agree": 15, "disagree": 0}, "mean_difference": -0.0217, "mean_absolute_difference_as_percent_of_the_mean_size": 0.4, "mean_absolute_difference_in_changes_between_members_as_percent_of_their_mean_size": 11.4}, "CCSD(T) against ωB97M-V": {"on_each_member's_sign": {"agree": 6, "disagree": 0}, "on_each_pair's_order": {"agree": 14, "disagree": 0, "too_close_to_tell": 1}, "mean_difference": 0.05, "mean_absolute_difference_as_percent_of_the_mean_size": 0.5, "mean_absolute_difference_in_changes_between_members_as_percent_of_their_mean_size": 11.5}}}, {"quantity": "the threshold at 0 K of dissociative attachment, with the electron on what remains, in eV", "methods_and_checks": ["A threshold is the least energy that an electron has to bring for the parts at rest, with no barrier or resonance calculated, and a negative one means that the step gives out energy. Single points in PySCF, in a triple-zeta basis with diffuse functions (quadruple zeta for CCSD(T)), on ωB97X-D3(BJ) structures, with a shared spin–orbit shift and, unless the value is vertical, zero-point energy. A member may never have been made. Each ion has the lowest form that any start reached. Other isomers weren't searched for, and may lie lower. Thresholds of attachment aren't checked against measurements."], "members": [{"member": "e⁻ + TiCl(NH2)3 → Ti(NH2)3⁻ + Cl", "note": "The methods disagree on the spin of Ti(NH2)3⁻: the triplet is lower in PBE0-D3(BJ) and B2GP-PLYP-D3(BJ), by up to 0.10 eV. The relaxed Ti(NH2)3⁻ is taken as the singlet in every method. In ωB97M-V, Ti(NH2)3⁻ is a mixture of spins (⟨S²⟩ is 0.34, against 0.00 for a pure singlet), and no energy is corrected for that.", "ωB97M-V": 4.52, "PBE0-D3(BJ)": 4.68, "r²SCAN-D4": 4.87, "B2GP-PLYP-D3(BJ)": 4.85, "CCSD(T)": 4.69}, {"member": "e⁻ + ZrCl(NH2)3 → Zr(NH2)3⁻ + Cl", "ωB97M-V": 5.17, "PBE0-D3(BJ)": 5.14, "r²SCAN-D4": 5.22, "B2GP-PLYP-D3(BJ)": 5.07, "CCSD(T)": 4.91}, {"member": "e⁻ + HfCl(NH2)3 → Hf(NH2)3⁻ + Cl", "ωB97M-V": 5.35, "PBE0-D3(BJ)": 5.27, "r²SCAN-D4": 5.39, "B2GP-PLYP-D3(BJ)": 5.23, "CCSD(T)": 5.05}, {"member": "e⁻ + SiCl(NH2)3 → Si(NH2)3⁻ + Cl", "ωB97M-V": 4.39, "PBE0-D3(BJ)": 4.39, "r²SCAN-D4": 4.43, "B2GP-PLYP-D3(BJ)": 4.39, "CCSD(T)": 4.31}, {"member": "e⁻ + GeCl(NH2)3 → Ge(NH2)3⁻ + Cl", "ωB97M-V": 2.74, "PBE0-D3(BJ)": 2.82, "r²SCAN-D4": 2.78, "B2GP-PLYP-D3(BJ)": 2.77, "CCSD(T)": 2.73}, {"member": "e⁻ + SnCl(NH2)3 → Sn(NH2)3⁻ + Cl", "ωB97M-V": 1.94, "PBE0-D3(BJ)": 1.99, "r²SCAN-D4": 1.94, "B2GP-PLYP-D3(BJ)": 1.87, "CCSD(T)": 1.88}], "agreement": {"margin": 0.05, "all methods": {"on_each_member's_sign": {"agree": 6, "disagree": 0}, "on_each_pair's_order": {"agree": 15, "disagree": 0}}, "PBE0-D3(BJ) against ωB97M-V": {"on_each_member's_sign": {"agree": 6, "disagree": 0}, "on_each_pair's_order": {"agree": 15, "disagree": 0}, "mean_difference": 0.03, "mean_absolute_difference_as_percent_of_the_mean_size": 1.7, "mean_absolute_difference_in_changes_between_members_as_percent_of_their_mean_size": 6.5}, "r²SCAN-D4 against ωB97M-V": {"on_each_member's_sign": {"agree": 6, "disagree": 0}, "on_each_pair's_order": {"agree": 15, "disagree": 0}, "mean_difference": 0.0867, "mean_absolute_difference_as_percent_of_the_mean_size": 2.2, "mean_absolute_difference_in_changes_between_members_as_percent_of_their_mean_size": 7.3}, "B2GP-PLYP-D3(BJ) against ωB97M-V": {"on_each_member's_sign": {"agree": 6, "disagree": 0}, "on_each_pair's_order": {"agree": 15, "disagree": 0}, "mean_difference": 0.0117, "mean_absolute_difference_as_percent_of_the_mean_size": 2.7, "mean_absolute_difference_in_changes_between_members_as_percent_of_their_mean_size": 11.1}, "CCSD(T) against ωB97M-V": {"on_each_member's_sign": {"agree": 6, "disagree": 0}, "on_each_pair's_order": {"agree": 15, "disagree": 0}, "mean_difference": -0.09, "mean_absolute_difference_as_percent_of_the_mean_size": 3.6, "mean_absolute_difference_in_changes_between_members_as_percent_of_their_mean_size": 12.8}}}]}